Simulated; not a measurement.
{"material": "amorphous SiO₂/largely crystalline HfO₂ with an oxide layer of 75% Ga and 25% Be", "family": "dipole layers between amorphous silica and largely crystalline hafnia", "design": {"dopant": "Be", "codopant": "Ga", "share": 75}, "added_cations_1e14_per_cm2": {"Be": 1.81, "Ga": 5.44}, "method": "Learned potentials made this structure. NEP89 quenched the two films, and PET-MAD relaxed them, and then, with every mass set to 25 u, melted the middle of the stack at 5000 K, held it at 3200 K for 4.5 ps, cooled it to 1400 K in 9 ps and then to 100 K, and relaxed it. r²SCAN at 500 eV (PAW, Γ point, dipole correction) then relaxed it for up to 12 steps, towards 0.12 eV/Å. Atoms tagged 0 stayed where the potentials put them, and those tagged 2 moved as one body. The undoped stacks' and crystalline oxides' values were calculated beforehand in the DFT code, with the same PAW files. A threshold shift is the vacuum step of a blank, which is the same stack with a layer of HfO₂, less this stack's.", "check_against_measurements": "This method missed its check: for six elements, differences between mean shifts were 0.32 V off, where 0.25 was allowed and predicting no change gives 0.44. That supports a large change's direction, and not its size. The other quantities are unchecked. No measured shift was compared for Be. No measured shift was compared for Ga.", "limits": "There is no silicon channel, gate metal or fixed charge, and the layer was put at the interface by hand. The potentials have no explicit long-range electrostatics. PET-MAD's energies favour large dipoles more than r²SCAN's do, so it probably exaggerates differences between layers. The slab's free faces can set its gap. The melt's height is fixed by an assumed volume for each oxide, which the added thickness mostly repeats.", "note": "This is one small glass. Its step scatters from glass to glass by 0.6 to 1.2 V, depending on the layer, so only the mean of many is a prediction. A state's shares are as the DFT code divides it among the atoms, and another division would give other shares.", "zero_of_the_shifts": "The blank only adds HfO₂ to HfO₂, which should shift nothing, yet its vacuum step lies 0.26 ± 0.05 V from that of the stack with no layer, for an unknown cause. So the zero of these shifts is unsure by about that much, and those from the blank were mostly more negative than the measured ones.", "threshold_shift_of_all_cells_V": {"mean": 0.163, "standard_error": 0.08, "cells": 128, "mean_from_the_stack_with_no_layer": 0.428}, "r2SCAN": {"vacuum_step_hafnia_less_silica_eV": -1.655, "slab_gap_eV": 3.55, "highest_filled_state_shares": {"Si": 0.01, "O": 0.95, "Hf": 0.01, "Ga": 0.03, "Be": 0.0}, "lowest_empty_state_shares": {"Si": 0.0, "O": 0.46, "Hf": 0.53, "Ga": 0.01, "Be": 0.0}, "threshold_shift_V": 0.115, "largest_force_left_eV_per_angstrom": 0.108, "dopants": {"Be": {"effective_coordination_number": 3.33, "oxygen_bond_angstrom": 1.583, "share_of_its_oxygens_on_Si": 0.71, "share_of_its_oxygens_on_Hf": 0.14}, "Ga": {"effective_coordination_number": 4.07, "oxygen_bond_angstrom": 1.886, "share_of_its_oxygens_on_Si": 0.35, "share_of_its_oxygens_on_Hf": 0.7}}, "Si_O_Si_bridges": 41, "oxygens_on_one_Si": 14, "O_O_bonds": 0}, "structure_from_the_learned_potentials": {"cell_angstrom": [10.5, 10.5, 29.0], "elements": "Si O Si O O O O Si Si Si O Si Si O O O O O Si O O O Si Si O O Si O O Si Si O Si O O O O O Si O O Si O O O O O Si Si O O O O Si Si O O O O O O Si Si O O O O Si O Si O O O Hf Hf O Hf Hf O Hf Hf O O O O O O O O O Hf Hf Hf O O O O O O O Hf Hf Hf Hf O O O O Hf O O O Hf O O Hf O O O O O Hf O O O O O Hf O O O O Hf O Hf Hf Hf Hf O O O O O Hf O O O O Ga O O Ga O Ga Be O O Be Ga O Ga Ga O", "tags": "1111100100001101100111010101011000010011100001010010110000011100101110112221112112112111112221111212111212121111121222121121221211121111121112211111111111111111111", "positions_angstrom": [[6.504, 6.881, 9.916], [0.724, 10.063, 12.366], [1.773, 4.51, 10.721], [3.186, 1.109, 12.3], [7.398, 0.38, 10.144], [4.228, 0.771, 6.196], [3.615, 0.023, 8.551], [10.331, 6.696, 10.285], [8.544, 1.323, 6.312], [1.654, 8.799, 6.816], [7.317, 7.693, 6.293], [6.32, 3.353, 6.348], [8.189, 5.399, 11.66], [6.39, 2.547, 10.446], [10.498, 6.438, 8.737], [6.594, 5.92, 11.374], [8.765, 6.408, 10.528], [3.289, 8.769, 6.647], [4.272, 9.977, 7.166], [6.768, 8.383, 10.458], [3.567, 0.952, 16.855], [6.471, 4.613, 13.935], [1.027, 1.058, 6.027], [5.4, 2.981, 9.284], [3.034, 5.487, 8.213], [3.985, 2.429, 9.971], [7.544, 6.204, 6.936], [0.355, 8.064, 10.795], [8.376, 9.32, 8.176], [3.572, 2.498, 11.573], [6.677, 1.219, 11.3], [3.107, 3.1, 7.322], [0.102, 6.146, 7.158], [7.594, 2.522, 5.764], [7.888, 10.376, 5.896], [10.279, 1.928, 12.069], [9.104, 5.886, 6.629], [1.35, 9.315, 8.358], [3.17, 0.829, 13.887], [9.81, 0.161, 10.067], [0.552, 5.468, 11.182], [2.081, 4.222, 7.857], [1.308, 1.248, 7.633], [0.946, 4.78, 6.85], [2.177, 1.953, 5.249], [2.104, 3.247, 11.658], [8.712, 1.345, 7.956], [6.167, 9.018, 11.841], [7.343, 9.203, 6.896], [6.665, 4.953, 6.356], [7.294, 1.82, 12.704], [1.139, 9.95, 5.769], [5.601, 0.051, 11.715], [4.054, 5.655, 9.431], [8.544, 0.18, 9.08], [5.803, 9.532, 7.288], [6.145, 2.661, 7.827], [0.892, 7.412, 6.508], [7.179, 6.339, 8.515], [8.454, 3.864, 11.534], [1.405, 3.863, 9.281], [0.366, 0.603, 11.211], [2.012, 0.276, 8.744], [4.918, 3.121, 5.511], [3.136, 5.416, 10.753], [10.025, 1.533, 5.667], [1.673, 0.828, 10.213], [7.281, 8.718, 14.489], [5.223, 4.568, 9.247], [3.613, 2.255, 6.022], [4.894, 7.004, 9.567], [7.397, 9.092, 12.909], [2.073, 9.613, 21.902], [9.079, 7.942, 23.032], [0.34, 5.505, 21.424], [0.315, 6.442, 19.566], [9.126, 2.657, 20.877], [8.371, 4.807, 14.824], [9.089, 4.515, 21.929], [3.458, 0.059, 18.682], [5.48, 7.224, 19.032], [7.33, 6.696, 23.16], [0.259, 0.493, 16.669], [7.271, 0.954, 20.583], [5.577, 1.549, 22.606], [2.097, 6.387, 17.374], [7.101, 8.536, 19.111], [10.051, 5.928, 15.215], [1.31, 8.355, 15.812], [3.512, 3.995, 16.37], [3.82, 0.214, 22.439], [7.321, 0.213, 22.451], [5.577, 7.95, 23.026], [1.336, 4.514, 13.752], [3.826, 3.536, 20.418], [6.794, 7.128, 14.54], [1.965, 1.816, 18.691], [3.832, 9.136, 23.742], [9.33, 9.547, 18.571], [9.08, 1.545, 22.622], [0.195, 0.683, 18.6], [10.172, 9.041, 16.44], [7.353, 10.498, 18.797], [3.84, 5.508, 21.422], [3.748, 6.099, 19.522], [2.079, 1.549, 22.604], [7.377, 6.085, 19.434], [2.068, 7.043, 21.225], [5.363, 6.326, 13.484], [3.834, 0.956, 20.49], [8.993, 1.932, 18.813], [5.446, 10.354, 18.114], [2.074, 2.642, 20.814], [5.59, 4.522, 21.919], [9.78, 7.19, 17.416], [0.319, 0.211, 22.449], [5.57, 7.042, 21.22], [3.829, 6.694, 23.163], [1.95, 1.836, 14.548], [0.325, 9.131, 23.751], [3.746, 6.669, 14.715], [5.567, 0.699, 16.163], [7.319, 9.134, 23.751], [4.647, 3.316, 12.463], [2.089, 4.519, 21.921], [0.33, 6.691, 23.169], [7.392, 3.581, 20.491], [7.345, 5.506, 21.422], [0.345, 3.634, 20.371], [6.471, 2.523, 15.655], [0.722, 3.868, 16.952], [5.579, 9.614, 21.89], [7.51, 2.795, 17.451], [3.91, 8.583, 19.125], [2.19, 2.624, 16.57], [8.901, 7.435, 19.186], [5.612, 2.649, 20.738], [2.076, 7.945, 23.031], [1.594, 9.502, 18.758], [5.144, 6.544, 17.259], [0.302, 1.103, 20.653], [9.082, 7.038, 21.224], [9.073, 9.609, 21.905], [2.161, 7.434, 19.148], [3.159, 9.789, 14.251], [8.724, 8.907, 15.16], [8.179, 4.508, 16.754], [6.139, 9.598, 15.211], [0.342, 5.982, 13.493], [6.011, 2.462, 18.668], [8.911, 5.943, 13.039], [3.681, 5.8, 16.488], [4.604, 1.436, 14.438], [2.485, 8.139, 14.464], [8.746, 2.703, 12.524], [5.065, 7.979, 12.447], [9.271, 3.218, 14.024], [0.801, 8.588, 12.121], [5.87, 2.785, 13.792], [1.309, 7.519, 13.167], [0.4, 5.679, 16.842], [0.667, 2.873, 13.474], [7.56, 0.767, 16.985]]}, "structure_after_r2SCAN": {"cell_angstrom": [10.5, 10.5, 29.0], "elements": "Si O Si O O O O Si Si Si O Si Si O O O O O Si O O O Si Si O O Si O O Si Si O Si O O O O O Si O O Si O O O O O Si Si O O O O Si Si O O O O O O Si Si O O O O Si O Si O O O Hf Hf O Hf Hf O Hf Hf O O O O O O O O O Hf Hf Hf O O O O O O O Hf Hf Hf Hf O O O O Hf O O O Hf O O Hf O O O O O Hf O O O O O Hf O O O O Hf O Hf Hf Hf Hf O O O O O Hf O O O O Ga O O Ga O Ga Be O O Be Ga O Ga Ga O", "tags": "1111100100001101100111010101011000010011100001010010110000011100101110112221112112112111112221111212111212121111121222121121221211121111121112211111111111111111111", "positions_angstrom": [[6.53, 6.789, 9.948], [0.77, 9.969, 12.348], [1.774, 4.439, 10.723], [3.224, 1.005, 12.258], [7.334, 0.312, 10.078], [4.228, 0.771, 6.196], [3.615, 0.023, 8.551], [10.272, 6.598, 10.289], [8.544, 1.323, 6.312], [1.654, 8.799, 6.816], [7.317, 7.693, 6.293], [6.32, 3.353, 6.348], [8.183, 5.22, 11.647], [6.341, 2.458, 10.484], [10.498, 6.438, 8.737], [6.587, 5.766, 11.39], [8.724, 6.186, 10.469], [3.289, 8.769, 6.647], [4.272, 9.977, 7.166], [6.841, 8.26, 10.527], [3.598, 0.649, 16.815], [6.493, 4.404, 13.936], [1.027, 1.058, 6.027], [5.396, 2.932, 9.292], [3.034, 5.487, 8.213], [3.968, 2.394, 9.964], [7.544, 6.204, 6.936], [0.166, 7.981, 10.866], [8.376, 9.32, 8.176], [3.569, 2.426, 11.571], [6.666, 1.104, 11.293], [3.107, 3.1, 7.322], [0.102, 6.146, 7.158], [7.594, 2.522, 5.764], [7.888, 10.376, 5.896], [10.291, 1.821, 12.114], [9.104, 5.886, 6.629], [1.35, 9.315, 8.358], [3.193, 0.647, 13.829], [9.772, 0.141, 10.105], [0.548, 5.395, 11.184], [2.081, 4.222, 7.857], [1.308, 1.248, 7.633], [0.946, 4.78, 6.85], [2.177, 1.953, 5.249], [2.101, 3.164, 11.642], [8.712, 1.345, 7.956], [6.205, 8.88, 11.897], [7.343, 9.203, 6.896], [6.665, 4.953, 6.356], [7.312, 1.676, 12.696], [1.139, 9.95, 5.769], [5.636, -0.094, 11.747], [4.055, 5.619, 9.441], [8.544, 0.18, 9.08], [5.803, 9.532, 7.288], [6.145, 2.661, 7.827], [0.892, 7.412, 6.508], [7.179, 6.339, 8.515], [8.466, 3.691, 11.525], [1.405, 3.834, 9.27], [0.371, 0.526, 11.225], [2.012, 0.276, 8.744], [4.918, 3.121, 5.511], [3.133, 5.351, 10.756], [10.025, 1.533, 5.667], [1.65, 0.8, 10.213], [7.311, 8.46, 14.513], [5.22, 4.522, 9.269], [3.613, 2.255, 6.022], [4.914, 6.95, 9.621], [7.432, 8.939, 12.966], [2.148, 9.291, 21.855], [9.154, 7.62, 22.986], [0.415, 5.183, 21.377], [0.39, 6.117, 19.528], [9.199, 2.338, 20.835], [8.368, 4.705, 14.83], [9.163, 4.193, 21.883], [3.525, -0.26, 18.632], [5.554, 6.896, 18.959], [7.404, 6.374, 23.114], [0.317, 0.21, 16.65], [7.339, 0.63, 20.542], [5.652, 1.227, 22.56], [2.156, 6.081, 17.324], [7.154, 8.234, 18.992], [10.088, 5.761, 15.189], [1.417, 8.128, 15.813], [3.567, 3.701, 16.325], [3.895, -0.108, 22.393], [7.396, -0.109, 22.404], [5.651, 7.628, 22.979], [1.367, 4.383, 13.748], [3.902, 3.214, 20.373], [6.847, 6.866, 14.512], [2.028, 1.523, 18.662], [3.906, 8.814, 23.696], [9.396, 9.246, 18.552], [9.154, 1.223, 22.576], [0.266, 0.361, 18.577], [10.245, 8.75, 16.419], [7.403, 10.214, 18.729], [3.914, 5.186, 21.376], [3.82, 5.786, 19.476], [2.153, 1.227, 22.558], [7.444, 5.785, 19.394], [2.143, 6.721, 21.179], [5.386, 6.097, 13.424], [3.895, 0.629, 20.446], [9.058, 1.618, 18.778], [5.498, 10.094, 18.086], [2.15, 2.321, 20.77], [5.665, 4.2, 21.873], [9.87, 6.909, 17.408], [0.393, -0.111, 22.403], [5.645, 6.72, 21.173], [3.904, 6.372, 23.116], [1.983, 1.647, 14.521], [0.4, 8.809, 23.704], [3.772, 6.435, 14.667], [5.6, 0.453, 16.135], [7.394, 8.812, 23.704], [4.628, 3.218, 12.509], [2.164, 4.197, 21.874], [0.405, 6.369, 23.122], [7.464, 3.264, 20.462], [7.419, 5.184, 21.375], [0.419, 3.316, 20.328], [6.5, 2.284, 15.648], [0.763, 3.582, 16.889], [5.653, 9.292, 21.844], [7.598, 2.523, 17.391], [3.981, 8.262, 19.022], [2.244, 2.34, 16.556], [8.96, 7.147, 19.152], [5.691, 2.325, 20.692], [2.15, 7.623, 22.984], [1.646, 9.184, 18.738], [5.204, 6.228, 17.187], [0.373, 0.796, 20.619], [9.157, 6.716, 21.178], [9.148, 9.287, 21.858], [2.231, 7.113, 19.097], [3.177, 9.598, 14.154], [8.755, 8.623, 15.191], [8.262, 4.261, 16.741], [6.152, 9.305, 15.255], [0.347, 5.833, 13.447], [6.111, 2.157, 18.621], [8.92, 5.79, 13.004], [3.724, 5.513, 16.415], [4.638, 1.215, 14.41], [2.537, 7.938, 14.416], [8.764, 2.562, 12.548], [5.122, 7.816, 12.494], [9.276, 3.104, 14.039], [0.754, 8.483, 12.143], [5.88, 2.6, 13.8], [1.295, 7.392, 13.148], [0.452, 5.39, 16.788], [0.67, 2.75, 13.518], [7.615, 0.492, 16.923]]}, "run_times": ["melt and quench of 2 cells with the learned potential PET-MAD, 64 runs (163 atoms): 2,956 to 6,486 s each on 4 vCPUs (AMD EPYC).", "r²SCAN relaxation, 128 runs (163 atoms): 114 to 1,093 s each on 16 vCPUs (AMD EPYC, Intel Xeon).", "HSE06 single point, 4 runs (163 atoms): 380 to 1,127 s each on 16 vCPUs (AMD EPYC, Intel Xeon)."]}